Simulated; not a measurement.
{"formula": "MgZrWO6", "space_group": "P4_2nm", "property": "Bader charges", "method": {"name": "r²SCAN, with Bader's analysis of the density", "program": "our DFT code", "known_error": "In our tests on over 100 crystals, our DFT code's and VASP's mean charges of an element differed by 0.01 e in the median, and by about 0.3 e at most, in perchlorates, where our DFT code's match a calculation with all the electrons."}, "notes": ["A Bader charge is not an oxidation state: in a salt it's usually smaller, and in an alloy it also counts how the atoms share the space.", "Our own script averages the atoms' charges, and gives any maximum of the density on a bond between two like atoms of a non-metal or metalloid to those atoms.", "The values leave out spin–orbit coupling.", "The remaining notes are on the crystal's structure and ground state.", "The gap in r²SCAN is typically 20 to 30% too narrow, by our tests."], "values": {"mean_charges_e": {"Mg": 1.77, "Zr": 2.71, "W": 3.2, "O": -1.28}, "mean_basin_volumes_Å3": {"Mg": 4.7, "Zr": 10.1, "W": 8.5, "O": 13.5}}, "structure": {"cell": {"a": 4.75, "c": 9.275}, "sites": [["Mg", "2a", 0, 0, 0], ["Zr", "2a", 0, 0, 0.3316], ["W", "2a", 0, 0, 0.667], ["O", "4c", 0.1906, 0.1906, 0.5149], ["O", "4c", 0.1908, 0.1908, 0.8217], ["O", "4c", 0.2126, 0.2126, 0.1691]], "relaxed_in": "r²SCAN", "starting_structure": "a calculated one from the Alexandria database"}, "ground_state": {"method": "r²SCAN", "program": "our DFT code", "energy_above_hull_meV_per_atom": 73, "magnetic_order": "none"}, "run_times": {"this_property": ["Our DFT code, r²SCAN single point with Bader charges (18 atoms, 192 k-points): 26 s on 4 vCPUs (AMD EPYC)."]}}